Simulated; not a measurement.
{"property": "core-level binding energies and their shifts (XPS)", "surface": "amorphous SiO₂ with 4.1 OH per nm²", "species": "What this step leaves on the surface.", "step": "Later ligand exchange, on amorphous SiO₂ with 4.1 OH per nm²: first Si(nPr)Cl₃ binds at O–H and loses Cl as HCl; and in this step the grafted group loses Cl as HCl to another O–H", "equation": "O–H* + O–Si(nPr)Cl₂* → (O)₂Si(nPr)Cl* + HCl", "notation": "A star marks what is bound to the surface. The atoms before a grafted atom count the surface's hydrogens that its ligands have taken, and it may be bonded to more. nPr is propyl.", "molecules": ["Si(nPr)Cl₃, trichloro(propyl)silane", "HCl, hydrogen chloride"], "structure_from": "r²SCAN+rVV10 in our DFT code relaxed it, after a search with a learned potential. In that functional the step's energy is +0.58 eV, where a negative one is downhill. That doesn't show that the step occurs, and the product may have lower forms.", "series": ["Core levels after a step on amorphous SiO₂ with 4.1 OH per nm²: first Si(nPr)L₃ binds at O–H and loses L as HL; and in this step the grafted group loses L as HL to another O–H, changing the ligand L", "Core levels after a step on amorphous SiO₂ with 4.1 OH per nm²: first a precursor of Si binds at O–H and loses Cl as HCl; and in this step the grafted group loses Cl as HCl to another O–H, changing the rest of the precursor", "Core levels after a step on amorphous SiO₂ with 4.1 OH per nm²: Si(nPr)Cl₃ loses one Cl after another, the first as it arrives from the gas, changing the number of ligands already lost"], "slab": "The slab was cut from a glass that the learned potential PET-MAD-S 1.6 quenched from the melt, and that r²SCAN+rVV10 relaxed to zero stress. Its lower part is held, and the cut bonds there are capped with H or OH. That potential chose which silanols to condense, and annealed the top, and r²SCAN+rVV10 then chose among several forms. Here its cell has 60 O, 30 Si, 17 H, 3 C and Cl in all, on 1.45 nm², which makes 0.69 of the added species per nm². This is one patch of 1.5 nm² of one glass, whose sites differ from each other and from other patches'. It has strained small rings, and hollows about 5 Å deep. The clean face is metastable, as a rearranged form of a slab of 101 atoms lies about 1.6 eV lower in r²SCAN+rVV10.", "definition": "A binding energy is the energy that takes one electron out of that atom's core shell, with the other electrons relaxed and the nuclei held, as in the main line of an X-ray photoelectron spectrum (XPS). It counts from the clean face's vacuum level, with the substrate's own lines held where they are on the clean face, as spectra are aligned in practice. A measured spectrum counts from the sample's Fermi level, and so lies several eV lower, so it's the distances between the lines here, the substrate's included, that compare with one. A shift is this line less the other, so that a positive one is a higher binding energy. Its initial-state part is the change in the depth of the shell's Kohn–Sham level without a hole, and its final-state part is the rest, which is negative where the hole is better screened. Satellites, multiplets and vibrations are left out.", "method": "Plane-wave PAW DFT in VASP 6.6.1, in r²SCAN, HSE06 and PBEsol, all on that one structure, with a cutoff of 450 eV, real-space projectors, Gaussian smearing of 0.05 eV, the Γ point, and the Coulomb kernel cut off across the vacuum. The PAW files are O, Si_GW, H, C and Cl_GW. Each energy is the difference of two self-consistent total energies, with and without the hole (ΔSCF). The hole is spherical and has no spin, and the rest of the core is frozen. The runs have no spin. The electron leaves the slab. Our own classical correction turns the thin slab, with a hole in every cell, into a thick solid with one hole. It treats the hole as a charge in a layered dielectric (after Komsa and Pasquarello, Phys. Rev. Lett. 110, 095505, 2013), whose permittivity is the slab's own answer to a field in r²SCAN. With a hole the bands' fillings are held, with few or no empty bands, so VASP's warnings of too few bands and of their order are expected. The energy is minimised until a step gains under 3 meV, or for at most 16 steps (twice, if those still gain over 30), in PBEsol from the ground state's orbitals, and then in each other functional from the last one's. That aims at the state which grows out of the ground state, though where the hole pulls an empty level down, electrons can drift into it. Charges are Bader's, from critic2, and count the hole's own. They're only a rough guide to a shift, since a hole makes its atom's basin swell, and the border between two atoms of one element moves easily. So a species' gain of Bader electrons overstates what the hole draws from the slab, most of all where its atom is bonded to the surface. A bond here is a distance within about 0.4 Å of the sum of two covalent radii. For H that is 0.3 Å, so a line's fragment may be named without an H that bridges to the surface.", "scale": "The calculation gives only differences, so each functional is made to match one measured line of each element, which no shift depends on: Si 2p3/2 at 107.1 eV in SiH4 gas (our estimate from the 107.3 eV that Ozaki et al., 2016 give for Si 2p, which we take for the doublet's centre); Cl 2p3/2 at 207.39 eV in HCl gas (as given by Beach, 1985); C 1s at 290.84 eV in CH4 gas (as given by Wang and Chong, 2025); O 1s at 539.9 eV in H2O gas (as given by Ozaki et al., 2016).", "known_errors": "Our lab check was on OH, water and small molecules on oxides, half of them on TiO₂. r²SCAN missed 14 measured shifts between two lines of one element in one sample by 0.30 eV on average, or 11% of their mean size (HSE06 by 0.31 eV and PBEsol by 0.29 eV), and by 1.1 at most, and had the right sign in 14 of the 14 of 0.2 eV or more. It missed 4 distances between lines of unlike elements by 0.34 eV on average, or 0.16% (HSE06 by 0.26 eV and PBEsol by 0.53 eV), and by 0.5 at most. That met our own marks. It had no case like this one, with such a species on this sort of substrate, so these values' errors may be larger. On the molecules by which we chose the PAW files, r²SCAN's shifts differed on average from those of all-electron PySCF, whose whole core relaxes, by 0.18 eV for Si (7%; 6 molecules; 0.11 eV in the final-state part alone), 0.09 eV for Cl (3%; 7 molecules; 0.03 eV in the final-state part alone), 0.05 eV for C (1%; 10 molecules; 0.03 eV in the final-state part alone) and 0.03 eV for O (2%; 8 molecules; 0.05 eV in the final-state part alone). In tests on a few insulators and semiconductors, a line moved by 0.03 eV on average and 0.16 at most with the holes twice as far apart, at the same coverage (21 holes, in PBEsol); by 0.03 eV on average and 0.10 at most with a thicker slab (9 holes, in PBEsol); by 0.01 eV on average and 0.08 at most with a finer k-mesh (15 holes, in PBEsol); by 0.03 eV on average and 0.13 at most with a cutoff of 600 eV and exact projectors (9 holes, in r²SCAN). Between our thin slabs of one compound, the distance of the substrate's own lines from each other varies by up to about 0.4 eV (0.7 in SrTiO₃). No shift of a surface species from a free molecule was checked against measurements, and such a one also has the error of the face's vacuum level. The lines are for this coverage, and include the field of the species in the other cells. In three PBEsol tests outside metals, a quarter of the coverage moved a line by 0.14 to 0.37 eV, or 14 to 27% of the species' change to the vacuum level. A line also depends on its structure: bonds 0.02 Å shorter moved one molecule's Hf 4f by 0.22 eV.", "substrate": {"about": "Its own lines are of a hole on one atom near the clean slab's middle, which is only 5 Å under its outermost atoms, moved by their initial-state shifts to the mean of that element's atoms there.", "binding_energy_eV": {"Si 2p3/2": {"r²SCAN": 108.86, "HSE06": 108.91, "PBEsol": 108.59}, "O 1s": {"r²SCAN": 538.2, "HSE06": 538.17, "PBEsol": 538.16}}, "standard_deviation_of_those_atoms'_levels_in_r²SCAN_eV": {"Si": 0.18, "O": 0.16}, "electronic_permittivity_in_the_slab's_middle_in_r²SCAN": 2.3, "change_of_the_vacuum_level_from_the_clean_face's_in_r²SCAN_eV": -0.17}, "lines": [{"line": "Si 2p3/2", "atom": "Si1", "which_is": "Si in C3H7ClSi, bonded to C and Cl, and to 2 O of the surface", "atoms_like_it_with_itself": 1, "bond_lengths_ang": {"C": [1.84], "Cl": [2.05], "surface O": [1.63, 1.66]}, "height_over_the_clean_face's_outermost_heavy_atom_ang": 0.6, "binding_energy_eV": {"r²SCAN": 108.5, "HSE06": 108.56, "PBEsol": 108.32}, "shifts": [{"from": "the substrate's own line", "eV": {"r²SCAN": -0.36, "HSE06": -0.35, "PBEsol": -0.27}, "initial-state_part_in_r²SCAN_eV": -0.2, "final-state_part_in_r²SCAN_eV": -0.16}, {"from": "free Si(nPr)Cl3's Si bonded to C and 3 Cl", "eV": {"r²SCAN": -0.4, "HSE06": -0.42, "PBEsol": -0.44}, "initial-state_part_in_r²SCAN_eV": -0.09, "final-state_part_in_r²SCAN_eV": -0.31}], "in_r²SCAN": {"bader_charge_without_and_with_the_hole_e": [3.02, 2.64], "species'_gain_of_bader_electrons_with_the_hole": 0.38, "correction_for_the_hole's_images_already_included_eV": 2.46}}, {"line": "Cl 2p3/2", "atom": "Cl2", "which_is": "Cl in C3H7ClSi, bonded to Si", "atoms_like_it_with_itself": 1, "bond_lengths_ang": {"Si": [2.05]}, "hydrogen_bonds": ["accepted from O, 2.40 Å from the H"], "height_over_the_clean_face's_outermost_heavy_atom_ang": 1.2, "binding_energy_eV": {"r²SCAN": 206.01, "HSE06": 206.01, "PBEsol": 205.97}, "shifts": [{"from": "free Si(nPr)Cl3's Cl bonded to Si", "eV": {"r²SCAN": -0.14, "HSE06": -0.13, "PBEsol": -0.16}, "initial-state_part_in_r²SCAN_eV": 0.4, "final-state_part_in_r²SCAN_eV": -0.54}], "in_r²SCAN": {"bader_charge_without_and_with_the_hole_e": [-0.76, 0.03], "species'_gain_of_bader_electrons_with_the_hole": 0.13, "correction_for_the_hole's_images_already_included_eV": 2.49}}, {"line": "C 1s", "atom": "C3", "which_is": "C in C3H7ClSi, bonded to 2 H, C and Si", "atoms_like_it_with_itself": 1, "bond_lengths_ang": {"H": [1.1, 1.1], "C": [1.54], "Si": [1.84]}, "height_over_the_clean_face's_outermost_heavy_atom_ang": 2.1, "binding_energy_eV": {"r²SCAN": 290.21, "HSE06": 290.27, "PBEsol": 290.27}, "shifts": [{"from": "free Si(nPr)Cl3's C bonded to 2 H, C and Si", "eV": {"r²SCAN": -0.4, "HSE06": -0.4, "PBEsol": -0.43}, "initial-state_part_in_r²SCAN_eV": 0.05, "final-state_part_in_r²SCAN_eV": -0.45}], "in_r²SCAN": {"bader_charge_without_and_with_the_hole_e": [-0.7, -1.41], "species'_gain_of_bader_electrons_with_the_hole": 0.12, "correction_for_the_hole's_images_already_included_eV": 2.57}}, {"line": "C 1s", "atom": "C4", "which_is": "C in C3H7ClSi, bonded to 2 H and 2 C", "atoms_like_it_with_itself": 1, "bond_lengths_ang": {"H": [1.09, 1.09], "C": [1.52, 1.54]}, "height_over_the_clean_face's_outermost_heavy_atom_ang": 1.9, "binding_energy_eV": {"r²SCAN": 290.48, "HSE06": 290.53, "PBEsol": 290.49}, "shifts": [{"from": "free Si(nPr)Cl3's C bonded to 2 H and 2 C", "eV": {"r²SCAN": -0.53, "HSE06": -0.52, "PBEsol": -0.56}, "initial-state_part_in_r²SCAN_eV": 0.05, "final-state_part_in_r²SCAN_eV": -0.58}], "in_r²SCAN": {"bader_charge_without_and_with_the_hole_e": [-0.01, -1.07], "species'_gain_of_bader_electrons_with_the_hole": 0.08, "correction_for_the_hole's_images_already_included_eV": 2.57}}, {"line": "C 1s", "atom": "C5", "which_is": "C in C3H7ClSi, bonded to 3 H and C", "atoms_like_it_with_itself": 1, "bond_lengths_ang": {"H": [1.09, 1.09, 1.09], "C": [1.52]}, "height_over_the_clean_face's_outermost_heavy_atom_ang": 3.1, "binding_energy_eV": {"r²SCAN": 290.35, "HSE06": 290.37, "PBEsol": 290.34}, "shifts": [{"from": "free Si(nPr)Cl3's C bonded to 3 H and C", "eV": {"r²SCAN": -0.43, "HSE06": -0.42, "PBEsol": -0.46}, "initial-state_part_in_r²SCAN_eV": 0.02, "final-state_part_in_r²SCAN_eV": -0.45}], "in_r²SCAN": {"bader_charge_without_and_with_the_hole_e": [0.03, -1.1], "species'_gain_of_bader_electrons_with_the_hole": 0.06, "correction_for_the_hole's_images_already_included_eV": 2.68}}, {"line": "O 1s", "atom": "O6", "which_is": "surface O bonded to Si, and to Si of the species", "atoms_like_it_with_itself": 2, "bond_lengths_ang": {"Si": [1.62], "species Si": [1.63]}, "height_over_the_clean_face's_outermost_heavy_atom_ang": -0.3, "binding_energy_eV": {"r²SCAN": 538.27, "HSE06": 538.25, "PBEsol": 538.25}, "shifts": [{"from": "the substrate's own line", "eV": {"r²SCAN": 0.07, "HSE06": 0.08, "PBEsol": 0.08}, "initial-state_part_in_r²SCAN_eV": 0.03, "final-state_part_in_r²SCAN_eV": 0.04}], "in_r²SCAN": {"bader_charge_without_and_with_the_hole_e": [-1.61, -0.9], "range_of_the_like_atoms'_initial-state_shifts_from_this_one_eV": [0.0, 0.26], "correction_for_the_hole's_images_already_included_eV": 2.38}}], "agreement_of_the_functionals": {"shifts_whose_sign_they_agree_on": 6, "shifts_whose_sign_they_disagree_on": 0, "other_shifts_within_0.1_eV_of_zero_in_one_or_more": 1, "their_mean_span": "0.04 eV, or 13% of the shifts' mean size"}, "clean_face's_top_atoms'_binding_energies_in_r²SCAN_eV": ["O bonded to H and Si, 0.0 Å deep: 537.80", "O bonded to H and Si, 0.4 Å deep: 538.92", "Si bonded to 4 O, 1.7 Å deep: 108.88", "O bonded to 2 Si, 2.8 Å deep: 538.15"], "structure": {"about": "In Å, with z along the outward normal. The atoms with lines are numbered, and the rest of the species and the slab's nearest atoms follow.", "cell_ang": [[12.048, 0.0, 0.0], [-0.184, 12.041, 0.0], [0.0, 0.0, 25.0]], "atoms": ["Si1 0.00 0.00 0.00", "Cl2 0.21 -1.94 0.63", "C3 -0.23 1.06 1.49", "C4 -0.24 2.57 1.24", "C5 -0.38 3.36 2.54", "O6 1.33 0.37 -0.87", "H -0.39 4.43 2.35", "H 0.44 3.14 3.22", "H -1.31 3.10 3.05", "H -1.07 2.83 0.57", "H 0.68 2.87 0.74", "H -1.16 0.74 1.98", "H 0.58 0.80 2.19", "Si 1.42 1.57 -1.95", "O -1.26 0.11 -1.07", "H 1.51 -3.62 -0.49", "O -2.65 2.31 -1.42", "O -0.07 2.18 -2.13", "O 2.42 2.71 -1.37", "O 1.95 1.02 -3.40", "H -2.74 3.24 -1.66", "H -2.36 -1.36 -0.78", "Si -1.50 1.40 -2.07", "O -2.63 -2.28 -0.68", "O 1.52 -4.41 -1.04", "O -1.00 -4.09 -1.93"]}, "run_times": ["the ground state of a slab in VASP, in PBEsol and then r²SCAN and then HSE06, with its answer to a field (111 atoms): 899 s on 16 vCPUs (AMD EPYC).", "a core hole of a slab in VASP, in PBEsol and then r²SCAN and then HSE06, 6 runs (111 atoms): 466 to 693 s each on 16 vCPUs (AMD EPYC, Intel Xeon)."]}